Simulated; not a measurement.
{"formula": "CaAs2O6", "space_group": "P-31m", "property": "phonon spectrum", "method": {"name": "harmonic phonons by finite displacements in r²SCAN", "program": "The DFT code for the forces and phonopy 4.13 for the interpolation, with our own scripts for the force constants and sums", "known_error": "In our tests of r²SCAN on insulators without moments, the highest optical frequency at Γ, without any longitudinal shift, was typically 1.3% from the measured one (91 crystals) and the entropy at 298 K 1.2% (62), with nine in ten within about 6 and 4%, but one soft polar mode was 30% too low."}, "notes": ["The force constants are from frozen waves at 8 distinct wavevectors, on a superlattice that is at least 14 Å across.", "The LO–TO splitting is from Born charges and ε∞ found by perturbation theory with r²SCAN.", "The optical frequencies at Γ are without the shift of the longitudinal modes.", "The sums over the modes are given whether or not the crystal survives to each temperature, and leave out anharmonicity and thermal expansion.", "An instability between the calculated wavevectors could be missed, as could a weak one to a uniform strain.", "The Debye temperature is that of a Debye spectrum with the same mean frequency, and can lie far from the usual one, which rests on the sound waves.", "The dispersion's lines are in the reciprocal axes of the conventional cell, and run from Γ up to the wave that doubles the primitive cell. A point with * is interpolated, which is least sure for the lowest branches, and can make a real mode imaginary. At ζ = 0 the longitudinal modes have their shift for that direction.", "The remaining notes are on the crystal's structure and ground state.", "The gap in r²SCAN is typically 20 to 30% too narrow, by our tests."], "structure": {"cell": {"a": 4.841, "c": 5.098}, "sites": [["Ca", "1a", 0, 0, 0], ["As", "2d", "1/3", "2/3", 0.5], ["O", "6k", 0.3769, 0, 0.2981]], "relaxed_in": "r²SCAN", "starting_structure": "a calculated one from the Materials Project"}, "values": {"has_imaginary_modes": false, "highest_frequency_cm-1": 786, "optical_frequencies_at_gamma_cm-1": [193, 193, 208, 220, 277, 277, 354, 358, 358, 386, 413, 413, 519, 519, 531, 531, 601, 601, 639, 664, 700, 746, 758, 758], "highest_longitudinal_frequency_at_gamma_cm-1": 786, "frequencies_at_zone_boundary_cm-1": {"A": [79, 79, 127, 174, 174, 211, 262, 262, 300, 341, 365, 365, 377, 413, 413, 510, 510, 544, 544, 603, 603, 644, 697, 750, 754, 754, 783], "L": [94, 111, 166, 182, 208, 220, 268, 272, 284, 322, 332, 334, 346, 441, 462, 510, 511, 582, 615, 619, 649, 662, 662, 697, 744, 746, 767], "M": [97, 124, 162, 178, 189, 227, 280, 286, 291, 314, 316, 340, 355, 436, 448, 510, 513, 585, 611, 625, 628, 643, 692, 727, 746, 752, 756]}, "dispersion_cm-1": {"(ζ, 0, 0)": {"ζ = 0": [0, 0, 0, 193, 208, 210, 220, 277, 277, 354, 358, 386, 413, 413, 413, 519, 519, 531, 601, 601, 639, 664, 700, 745, 746, 758, 758], "ζ = 1/4*": [56, 93, 162, 168, 195, 211, 217, 278, 283, 331, 360, 363, 383, 424, 435, 515, 520, 559, 597, 619, 637, 650, 701, 734, 746, 757, 758], "ζ = 1/2": [97, 124, 162, 178, 189, 227, 280, 286, 291, 314, 316, 340, 355, 436, 448, 510, 513, 585, 611, 625, 628, 643, 692, 727, 746, 752, 756]}, "(ζ, ζ, 0)": {"ζ = 0": [0, 0, 0, 193, 208, 210, 220, 277, 277, 354, 358, 386, 413, 413, 413, 519, 519, 531, 601, 601, 639, 664, 700, 745, 746, 758, 758], "ζ = 1/3*": [130, 130, 170, 178, 178, 230, 263, 268, 268, 327, 327, 375, 384, 384, 458, 479, 540, 594, 594, 619, 619, 670, 705, 705, 746, 746, 762], "ζ = 1/2": [97, 124, 162, 178, 189, 227, 280, 286, 291, 314, 316, 340, 355, 436, 448, 510, 513, 585, 611, 625, 628, 643, 692, 727, 746, 752, 756]}, "(0, 0, ζ)": {"ζ = 0": [0, 0, 0, 193, 193, 208, 272, 277, 277, 358, 358, 374, 386, 413, 413, 519, 519, 531, 531, 601, 601, 639, 700, 746, 758, 758, 786], "ζ = 1/4*": [56, 56, 90, 185, 185, 209, 269, 269, 282, 362, 362, 362, 382, 413, 413, 512, 512, 540, 540, 602, 602, 641, 699, 747, 756, 756, 785], "ζ = 1/2": [79, 79, 127, 174, 174, 211, 262, 262, 300, 341, 365, 365, 377, 413, 413, 510, 510, 544, 544, 603, 603, 644, 697, 750, 754, 754, 783]}}, "density_of_states": {"bin_width_cm-1": 40, "percent_of_modes": [0, 1, 5, 4, 7, 6, 7, 4, 8, 5, 5, 3, 4, 4, 4, 10, 4, 6, 10, 3]}, "mean_frequency_cm-1": 436, "mean_frequency_by_element_cm-1": {"Ca": 208, "As": 322, "O": 513}, "debye_temperature_of_the_mean_frequency_K": 837, "widest_gap_cm-1": 0, "zero_point_energy_meV_per_atom": 81.2, "vibrational_free_energy_meV_per_atom": {"50 K": 81, "100 K": 80, "200 K": 74, "298 K": 62, "600 K": -8, "1000 K": -155}, "vibrational_entropy_J_per_K_mol_atoms": {"50 K": 0.6, "100 K": 2.9, "200 K": 9.0, "298 K": 14.9, "600 K": 29.0, "1000 K": 40.9}, "isochoric_heat_capacity_J_per_K_mol_atoms": {"50 K": 1.6, "100 K": 5.5, "200 K": 12.6, "298 K": 17.2, "600 K": 22.4, "1000 K": 24.0}, "isochoric_specific_heat_at_298_K_J_per_g_K": 0.54, "mean_on_site_force_constant_N_per_m": {"Ca": 116, "As": 608, "O": 282}, "rms_displacement_along_one_axis_at_298_K_Å": {"Ca": 0.079, "As": 0.058, "O": 0.074}, "rms_displacement_along_one_axis_at_0_K_Å": {"Ca": 0.048, "As": 0.032, "O": 0.052}, "rms_displacement_by_axis_at_298_K_Å": {"Ca": {"c": 0.069, "perpendicular to c": 0.084}, "As": {"c": 0.067, "perpendicular to c": 0.053}, "O": {"c": 0.078, "perpendicular to c": 0.071}}}, "ground_state": {"method": "r²SCAN", "program": "dft", "energy_above_hull_meV_per_atom": 0, "magnetic_order": "none"}, "notes_on_the_results": {"notes": ["The zone's boundary is listed only where a wave doubles the cell. The softest mode there has 62% of its kinetic energy on As and 38% on O, and moves the atoms mostly perpendicular to c.", "The spectrum has no gap wider than 6 cm⁻¹."]}, "run_times": {"this_property": ["r²SCAN single point, 9 runs (9 atoms, 192 k-points): 9 to 20 s each on 4 vCPUs (AMD EPYC), summing to 2.6 min.", "r²SCAN single point, 45 runs: from 9 s (18 atoms, 96 k-points) to 45 s (54 atoms, 32 k-points) on 16 vCPUs (AMD EPYC), summing to 14 min.", "r²SCAN DFPT permittivity and Born charges with their ground state (9 atoms, 5×5×5 k-mesh, further k-points of its own for the field's response): 15 s on 4 vCPUs (AMD EPYC).", "phonopy, phonon spectrum and thermal properties from given force constants (9 atoms): 3 s on 4 vCPUs (AMD EPYC).", "phonopy, phonon density of states from given force constants (9 atoms): 2 s on 4 vCPUs (AMD EPYC).", "phonopy, phonon dispersion from given force constants (9 atoms): 2 s on 4 vCPUs (AMD EPYC).", "Together these used 4.1 vCPU-hours."]}}